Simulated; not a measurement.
{"formula": "SrTiO3", "space_group": "Pm-3m", "property": "the electronic and static permittivities, Born charges and optical vibrations at Γ", "method": {"name": "the dielectric response, starting from the crystal as relaxed in r²SCAN+D4", "program": "our DFT code", "run_in": "r²SCAN+D4", "as_run": ["Our DFT code calculated the response to a field by perturbation theory in r²SCAN, and the vibrations at Γ from displacements in r²SCAN+D4, for the relaxed crystal."], "by_quantity": ["birefringence: r²SCAN, of the electrons alone, at long wavelengths; in size", "electronic permittivity: r²SCAN", "refractive index: r²SCAN, of the electrons alone, at long wavelengths"], "in_general": "Perturbation theory gives the electronic permittivity and, except in most magnets, the Born charges. Where it can't take the ground state's functional, another stands in. Harmonic vibrations give the ions' part. Against measurements, r²SCAN's electronic permittivity was typically 5% off (HSE06's 2%), at worst 31% high or 66% low, and the top frequency 3%. Across 120 crystals, r²SCAN's static permittivity was typically 4% off below 20, and 21% above. Our DFT code gives the electrons' response and force constants. A repeat uses VASP. Our own scripts take slopes where runs give only forces or Berry phases, impose symmetry and sum rules, find the modes, and apply Gonze and Lee's formulas."}, "notes": ["Our DFT code calculated the response to a field by perturbation theory in r²SCAN, and the vibrations at Γ from displacements in r²SCAN+D4, for the relaxed crystal."], "caution": "Some of these results are doubtful; see the notes after them.", "values": {"electronic_permittivity": "5.63 (in r²SCAN)", "static_permittivity": null, "refractive_index": "2.372 (in r²SCAN)", "birefringence": "0 (in r²SCAN)", "lowest_optical_vibration_at_Γ_in_cm⁻¹": -71, "highest_vibration_at_Γ_without_the_longitudinal_shift_in_cm⁻¹": 541, "highest_vibration_at_Γ_with_the_longitudinal_shift_in_cm⁻¹": 779}, "structure": {"cell": {"a": 3.899}, "sites": [["Sr", "1a", 0, 0, 0], ["Ti", "1b", 0.5, 0.5, 0.5], ["O", "3c", 0, 0.5, 0.5]], "relaxed_in": "r²SCAN+D4", "starting_structure": "a measured one from the Crystallography Open Database"}, "notes_on_the_results": {"notes": ["Electronic permittivity ε∞, with the ions held: 5.63. Well below the gap and above the vibrations, the mean gives a refractive index of 2.372.", "Born charges in e, as means over directions: Sr +2.52, Ti +7.14, O −3.22 (principal values −5.67, −1.99 and −1.99).", "The static permittivity is too unsure to count as a result. A vibration at Γ is imaginary, at 71i cm⁻¹, so in r²SCAN+D4 the crystal would distort, unless zero-point motion or heat holds it. The ions' response holds only at a minimum. Moving the atoms along the vibration at 71i cm⁻¹ would lower the space group to P4mm, R3m or Amm2, or further, depending on how its components are combined. From the electrons and the real vibrations alone, the static permittivity would be 8.86.", "Optical vibrations at Γ, without the longitudinal shift, in cm⁻¹: 71i* (×3), 164* (×3), 249 (×3), 541* (×3). Those marked * are infrared-active. The lowest one's kinetic energy is 68% O and 26% Ti, and the highest one's 100% O. With the field that a long polar wave brings, the highest frequency in any direction is 779 cm⁻¹, and that vibration's kinetic energy is 78% O and 20% Ti."], "on_the_method": {"caveats": ["The static permittivity is too unsure to count as a result. A vibration at Γ is imaginary, at 71i cm⁻¹, so in r²SCAN+D4 the crystal would distort, unless zero-point motion or heat holds it."]}}, "run_times": {"this_calculation": ["Our DFT code, r²SCAN+D4 finite-difference Γ-point phonons with their ground state (5 atoms, 256 k-points): 19 s on 4 vCPUs (Intel Xeon).", "Our DFT code, r²SCAN DFPT permittivity and Born charges with their ground state (5 atoms, 256 k-points, 256-point k-mesh for the field's response in a reduced basis): 50 s on 4 vCPUs (Intel Xeon).", "Together these used 4.6 vCPU-minutes."]}}